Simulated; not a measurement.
{"formula": "EuPtGe3", "space_group": "I4mm", "property": "electric field gradients and quadrupole couplings", "method": {"name": "r²SCAN", "program": "dft", "known_error": "These runs use the DFT code's usual PAW data, as the ground state did."}, "notes": ["The gradients are for atoms at rest. Vzz is the tensor's principal value of largest size. A coupling is the size of eQVzz/h, for the isotope's tabulated quadrupole moment Q (Stone, IAEA, INDC(NDS)-0833, 2021). A site's number counts its element's sites in the structure's order.", "Spin–orbit coupling is left out, which can move the gradients at and beside Eu and Pt. In our tests it moved some heavy elements' by next to nothing, and Bi's in Bi₂Se₃ by over half.", "We haven't compared a gradient at Eu with measurement, so the known error doesn't cover it.", "We haven't compared a gradient at Pt with measurement, so the known error doesn't cover it.", "The gradients are those of the magnetic state, whose order, uneven filling of the orbitals or slight distortion can give a site a gradient or an asymmetry that the structure's symmetry forbids. Where it makes a site's atoms differ, the largest is given. An NQR line leaves out the hyperfine field of that order, which would split it.", "The remaining notes are on the crystal's structure and ground state.", "r²SCAN puts Eu's filled 4f levels too high, which narrows the gap of a compound of divalent Eu or closes it, and its volume can be 5% too small.", "r²SCAN can choose the wrong magnetic order in a metal."], "caution": "Some of these results are doubtful; see the notes after them.", "values": {"sites": {"Eu": {"Vzz_1e21_V_per_m2": 1.76, "asymmetry": 0.0, "isotope": "151Eu", "quadrupole_coupling_size_MHz": 38.4, "highest_NQR_line_MHz": 11.5}, "Pt": {"Vzz_1e21_V_per_m2": -7.07, "asymmetry": 0.0, "Vzz_axis": "along c (towards a neighbouring Ge)"}, "Ge1": {"Vzz_1e21_V_per_m2": -8.17, "asymmetry": 0.0, "isotope": "73Ge", "quadrupole_coupling_size_MHz": 38.7, "highest_NQR_line_MHz": 6.45}, "Ge2": {"Vzz_1e21_V_per_m2": 12.1, "asymmetry": 0.18, "isotope": "73Ge", "quadrupole_coupling_size_MHz": 57.5, "highest_NQR_line_MHz": 9.55}}}, "structure": {"cell": {"a": 4.479, "c": 10.023}, "sites": [["Eu", "2a", 0, 0, 0], ["Pt", "2a", 0, 0, 0.3499], ["Ge", "2a", 0, 0, 0.594], ["Ge", "4b", 0, 0.5, 0.2408]], "relaxed_in": "r²SCAN", "starting_structure": "a measured one from the Crystallography Open Database"}, "ground_state": {"method": "r²SCAN", "program": "dft", "energy_above_hull_meV_per_atom": 0, "magnetic_order": "antiferromagnetic"}, "notes_on_the_results": {"notes": ["By Löwdin's projections in the DFT code, Pt's d orbitals hold 8.93 electrons, and dxy + dx²−y² − (dxz + dyz)/2 − dz² is −0.05, with z along the axis of Vzz. These counts move charge from anions to cations, so they compare only between sites with like neighbours, and to about 0.03 electron. A positive imbalance makes Vzz more positive, but uneven p orbitals, which aren't counted, often outweigh it.", "The gradient at Pt is what is left of large parts that cancel.", "At Eu, Ge1 and Ge2, a coarser mesh of k-points may change the gradient by up to a quarter, or by 0.04 × 10²¹ V/m² where it is small."]}, "run_times": {"this_property": ["r²SCAN single point with electric field gradients (10 atoms, 1,960 k-points, spin-polarised): 60 s on 16 vCPUs (Intel Xeon).", "r²SCAN single point with electric field gradients on a coarser k-mesh as a check (10 atoms, 968 k-points, spin-polarised): 2.1 min on 4 vCPUs (Intel Xeon).", "r²SCAN single point (10 atoms, 432 k-points, spin-polarised): 54 s on 16 vCPUs (AMD EPYC).", "Together these used 39 vCPU-minutes."]}}